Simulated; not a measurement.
{"formula": "LiTbSe2", "space_group": "R-3m", "property": "point defect", "of": {"defect": "Li vacancy"}, "method": {"name": "HSE06 supercell at one k-point, with the atoms held where r²SCAN left them after a search in PBEsol, and corrected for its size", "program": "VASP 6.6.1, with our DFT code for the band gap and the permittivities, and pydefect 0.10.1 for the correction"}, "notes": ["Charges from +1 to −1 were calculated, in a supercell of 48 atoms whose images lie 10.7 Å apart. There, at one mean-value k-point, away from Γ, VASP relaxed six defect structures with PBEsol, and then, with r²SCAN, the best at each charge that the defect held. A relaxation stops, often at its first step in the second functional, once it is predicted to gain under 4 meV more in the first or 8 meV in the second, and that gain is counted. One that runs out of steps may have up to 50 meV left. The size correction (after Kumagai and Oba) uses a static permittivity of 17 to 21 by axis.", "A shallow level's depth isn't the hybrid's own, since the model takes its mass and permittivity from the study in r²SCAN.", "The remaining notes are on the crystal's structure and ground state.", "Tb is calculated as trivalent, with its 4f electrons held in the core, so their moment and levels are left out. Its PAW file is pslibrary's, regenerated with an added f projector that was set by agreement with VASP.", "The gap in r²SCAN is typically 20 to 30% too narrow, by our tests."], "caution": "Some of these results are doubtful; see the notes after them.", "values": {"host_band_gap_eV": 2.31, "stable_charges": [0, -1], "further_charges_may_be_stable": true, "transition_levels": [{"charges": "0/-1", "above_valence_band_eV": 0.03, "below_conduction_band_eV": 2.28, "kind": "shallow acceptor"}]}, "structure": {"cell": {"a": 4.074, "c": 19.484}, "sites": [["Li", "3a", 0, 0, 0], ["Tb", "3b", 0, 0, 0.5], ["Se", "6c", 0, 0, 0.2507]], "relaxed_in": "r²SCAN", "starting_structure": "a calculated one from the Materials Project"}, "ground_state": {"method": "r²SCAN", "program": "our DFT code", "energy_above_hull_meV_per_atom": 0, "magnetic_order_without_4f_moments": "none"}, "notes_on_the_results": {"notes": ["VASP then ran HSE06 on two of the defect's structures and on the perfect cell, with the atoms held. Those are the states that were stable in r²SCAN or might become so, and the hybrid hasn't tested any other charge. The valence-band top is the perfect cell's highest level, moved by r²SCAN's step from its k-point to the true top, and the gap of 2.3 eV is HSE06's by our DFT code. The 4f electrons of Tb are held in the core, so any band edge, level or trapping that they would bring is left out.", "As the Fermi level rises through the gap, the defect's charge goes from 0 to −1. (0/−1) is shallow: no deeper state of its hole was found, and a hydrogen-like model with a calculated band mass of 0.79 free-electron masses binds it by roughly 0.028 eV. No positive state was found to be stable in the gap.", "Counting from the valence-band top, the study from r²SCAN's energies, in the same gap, has (0/−1) shallow, about 0.028 eV from the valence-band top by a hydrogen-like model.", "At a charge of −1, its 6 nearest Se (at first 2.85 Å away) move about 0.05 Å outwards.", "In HSE06 some of the charge is in a band at a charge of 0, so that state is left out.", "These further numbers aren't settled. A state at a charge of 0 isn't counted, since some of the charge is in a band. If it is counted, then by HSE06's own states, at 0 and −1, (0/−1) lies 0.18 eV above the valence-band top. The energy of so spread a hole depends on the cell. At its one k-point, the perfect crystal's highest filled level lies 0.06 eV below the valence-band top, and the hole gains up to 0.12 eV by exchange with itself.", "The study in r²SCAN has these doubts, which the hybrid hasn't tested. With the Fermi level at the valence-band top, Tb on Li's site and a distant vacancy of Tb together cost 0.8 eV less, so there this vacancy may turn into such a pair.", "The remaining notes are on the crystal's structure and ground state.", "Learned potentials relaxed some other structures of this formula and put them higher, and DFT didn't calculate them, so one may still be lower."], "on_the_method": {"known_error": "This sort of defect wasn't checked systematically, but donors' levels deeper than 0.1 eV were 0.3 eV from measured ones on average, and anion vacancies' 0.5 eV."}}, "run_times": {"this_property": ["Our DFT code, r²SCAN single point (4 atoms, 108 k-points): 7 s on 4 vCPUs (AMD EPYC).", "Our DFT code, HSE06 single point with band energies (4 atoms, 108 k-points, bands at 1 k-point): 25 s on 16 vCPUs (AMD EPYC).", "Our DFT code, r²SCAN single point with band energies (4 atoms, 196 k-points, bands at 4 k-points): 8 s on 4 vCPUs (AMD EPYC).", "Our DFT code, r²SCAN DFPT Γ-point phonons, permittivity and Born charges with their ground state (4 atoms, 108 k-points, 864-point k-mesh for the field's response in a reduced basis, 1,176-point k-mesh for the sum of the electric susceptibility): 3.1 min on 4 vCPUs (Intel Xeon 6975P-C).", "Our DFT code, r²SCAN DFPT Γ-point phonons with their ground state (4 atoms, 392 k-points): 1.7 min on 4 vCPUs (Intel Xeon 6975P-C).", "pydefect, finite-size charge corrections, 6 runs: 2 to 4 s each on 4 vCPUs, summing to 15 s.", "Its runs, timed or not, include those on the perfect crystal, and the semilocal search for the defect's structures."]}}